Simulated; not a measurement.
{"material": "amorphous Ti₄₂Ta₂₃Zr₁₉Al₁₆ oxide", "family": "amorphous high-κ oxides", "design": {"base": "Ti", "second": "Zr", "second_percent": 19, "third": "Al", "third_percent": 16, "fourth": "Ta", "fourth_percent": 23, "nitrogen": 0}, "nominal_atomic_percent": {"Al": 5.27, "O": 67.05, "Ta": 7.58, "Ti": 13.84, "Zr": 6.26}, "method": "One cell of this glass, which learned potentials quenched from the melt and DFT then relaxed. One cell's values scatter about the glass's. Springs kept the hot anions from pairing. So fast a quench leaves more disorder than a real glass has, and the composition may really crystallise or unmix. VASP then calculated the cells in r²SCAN+rVV10 at one k-point, without spin. A cell counts as relaxed if no force is over 0.15 eV/Å. A learned potential proposes how the ions follow a strain or a field, and directions in which it slides are pinned. That can leave one cell's modulus a fifth too high. The moduli are Voigt's averages, an upper bound. Neighbours are counted within 1.32 times the cation's usual distance to its three nearest anions, and their means are over the cations. The mean bond length averages each kind of bond's median. The formation energy is from the elements' crystals and molecules, whose runs had their own cutoff and k-meshes, with no correction. The electrons' responses are plain r²SCAN's. The spectrum is of independent electrons on a finer mesh, with the empty bands raised by HSE06's shift. Tauc's line is fitted where α is 30,000 to 200,000 per cm, and no gap is given where it ends well below the cells' lowest transitions. The index is at 633 nm, from ε∞ in a finite field, with that spectrum's dispersion.", "check_against_measurements": {"summary": "Against measurements on dense films and bulk glasses of oxides and oxynitrides, this method's mean error, and its root-mean-square error in a change, were: density 1% low and 5% (45 cases); Young's modulus 18% low and 21% (29 cases); index 1% high and 3% (34 cases); dielectric constant κ 3% low and 37% (76 cases); Tauc gap 13% low and 23% (31 cases, and 1 with no value). Over amorphous materials of all sorts, they were 1% high and 2% for 50 bond lengths, and 1% high and 13% for 53 coordination numbers. No formation energy or thermal conductivity was compared.", "properties": {"density": {"bar": "met", "least_change_taken_as_resolved": "12%"}, "Young's modulus": {"bar": "missed, with an error in a change of 21% (23% among films), against a bar of 11% and 64% for predicting no change", "least_change_taken_as_resolved": "26%"}, "refractive index": {"bar": "missed, with an error in a change of 4.1% among films, against a bar of 3.5% and 19% for predicting no change", "least_change_taken_as_resolved": "7%"}, "dielectric constant κ": {"bar": "missed, with an error in a change of 37% (45% among films), against a bar of 15% and 90% for predicting no change", "least_change_taken_as_resolved": "57%"}, "Tauc gap": {"bar": "missed, with an error in a change of 23%, against a bar of 9% and 39% for predicting no change", "least_change_taken_as_resolved": "26%"}, "mean bond length": {"bar": "missed, with an error in a change of 2.7% among films, against a bar of 2% and 22% for predicting no change", "least_change_taken_as_resolved": "4%"}, "mean coordination number": {"bar": "missed, with an error in a change of 13% (15% among films), against a bar of 10% and 69% for predicting no change", "least_change_taken_as_resolved": "17%"}}}, "atoms_in_the_cell": {"Al": 5, "O": 70, "Ta": 9, "Ti": 14, "Zr": 6}, "density_g_per_cm3": 5.26, "youngs_modulus_gpa": 118.255, "mean_coordination": 5.647, "mean_bond_length_angstrom": 1.97, "formation_energy_ev_per_atom": -3.261, "bulk_modulus_gpa": 96.406, "shear_modulus_gpa": 45.638, "failures": [], "structure_from_the_learned_potential": {"cubic_cell_side_angstrom": 10.93, "positions_angstrom": {"Al": [[7.993, 2.179, 7.896], [8.926, 3.794, 9.882], [2.928, 8.963, 0.989], [7.172, 1.121, 10.458], [8.836, 9.219, 10.216]], "O": [[8.35, 10.107, 4.355], [3.922, 1.222, 9.622], [6.673, 5.743, 8.422], [10.52, 8.784, 5.738], [6.969, 6.29, 1.672], [1.827, 4.917, 2.087], [8.912, 9.636, 8.243], [3.615, 6.638, 4.169], [7.575, 7.95, 9.645], [7.977, 1.105, 1.249], [4.002, 8.201, 2.31], [10.174, 7.808, 10.485], [7.064, 10.297, 10.233], [2.78, 9.908, 7.917], [6.361, 8.148, 3.761], [8.358, 8.778, 1.147], [5.812, 1.841, 0.476], [7.942, 4.827, 5.61], [2.543, 3.789, 10.415], [0.923, 3.24, 7.915], [5.351, 7.273, 10.693], [2.162, 10.037, 2.211], [4.138, 9.789, 10.83], [9.376, 7.031, 3.097], [0.237, 6.075, 5.014], [2.906, 3.969, 4.212], [2.961, 7.355, 8.865], [4.576, 6.356, 6.771], [5.521, 4.335, 10.452], [0.995, 2.749, 1.367], [1.759, 9.325, 10.478], [2.181, 7.273, 0.695], [1.268, 0.905, 9.946], [5.445, 8.874, 8.376], [2.445, 8.009, 6.135], [1.525, 7.656, 3.342], [10.539, 9.454, 3.099], [4.831, 8.87, 5.73], [6.609, 10.837, 2.915], [10.681, 0.753, 4.886], [1.129, 5.598, 9.621], [0.602, 8.25, 8.179], [10.063, 5.734, 7.45], [4.547, 0.96, 6.466], [6.896, 2.384, 6.457], [10.523, 0.814, 2.139], [10.732, 3.43, 5.568], [4.356, 5.664, 1.836], [3.956, 3.449, 8.453], [2.261, 1.468, 3.448], [2.279, 5.086, 6.747], [8.247, 5.229, 10.633], [3.79, 2.817, 1.465], [7.916, 7.459, 6.728], [4.856, 3.673, 6.071], [5.151, 2.083, 3.891], [0.366, 10.906, 7.237], [5.62, 5.239, 4.196], [9.755, 10.559, 10.908], [10.52, 3.45, 10.428], [4.432, 10.561, 4.099], [10.555, 5.604, 1.089], [9.3, 1.389, 7.046], [1.805, 10.078, 4.892], [8.47, 3.864, 8.196], [7.404, 2.905, 3.068], [2.193, 1.752, 5.941], [7.136, 10.047, 6.432], [6.439, 1.76, 8.783], [8.636, 1.994, 9.845]], "Ta": [[3.801, 5.138, 5.383], [1.079, 7.569, 9.852], [3.928, 7.972, 7.407], [0.45, 1.812, 6.412], [6.325, 9.751, 4.607], [4.283, 2.882, 10.516], [10.75, 7.71, 4.109], [0.905, 0.004, 3.305], [8.186, 5.618, 7.218]], "Ti": [[2.399, 3.131, 2.531], [6.4, 1.65, 2.28], [1.222, 9.341, 6.85], [3.772, 1.225, 4.768], [2.681, 10.761, 9.567], [0.832, 4.495, 0.435], [2.233, 4.255, 8.583], [2.795, 6.457, 2.257], [5.188, 2.284, 7.423], [5.602, 6.566, 2.8], [6.45, 5.859, 10.224], [7.38, 8.725, 7.87], [5.693, 8.976, 10.226], [0.37, 4.936, 6.353]], "Zr": [[8.764, 10.403, 2.222], [6.585, 3.534, 4.774], [8.937, 6.769, 1.116], [9.271, 10.452, 6.213], [10.623, 1.395, 0.101], [3.27, 8.771, 4.248]]}}, "structure_relaxed_by_dft": {"cubic_cell_side_angstrom": 10.899, "positions_angstrom": {"Al": [[7.964, 2.165, 7.882], [8.896, 3.772, 9.86], [2.892, 8.977, 0.971], [7.154, 1.107, 10.426], [8.819, 9.198, 10.192]], "O": [[8.313, 10.099, 4.357], [3.94, 1.244, 9.438], [6.636, 5.739, 8.42], [10.467, 8.768, 5.716], [6.942, 6.27, 1.624], [1.875, 4.915, 2.0], [8.893, 9.602, 8.252], [3.63, 6.634, 4.138], [7.554, 7.903, 9.651], [7.928, 1.115, 1.236], [3.967, 8.21, 2.278], [10.142, 7.805, 10.445], [7.064, 10.254, 10.188], [2.791, 9.861, 7.87], [6.35, 8.126, 3.748], [8.315, 8.76, 1.151], [5.757, 1.773, 0.451], [7.908, 4.814, 5.609], [2.527, 3.723, 10.371], [0.937, 3.194, 7.905], [5.306, 7.271, 10.679], [2.119, 10.035, 2.19], [4.111, 9.814, 10.788], [9.317, 7.001, 3.094], [0.233, 6.082, 4.997], [2.878, 3.993, 4.186], [2.947, 7.321, 8.834], [4.588, 6.346, 6.739], [5.502, 4.322, 10.457], [0.981, 2.755, 1.385], [1.747, 9.312, 10.41], [2.184, 7.276, 0.677], [1.305, 0.924, 9.938], [5.434, 8.839, 8.375], [2.433, 7.969, 6.111], [1.511, 7.632, 3.308], [10.491, 9.443, 3.084], [4.811, 8.855, 5.72], [6.585, 10.811, 2.906], [10.646, 0.751, 4.891], [1.147, 5.57, 9.599], [0.589, 8.197, 8.132], [10.047, 5.695, 7.455], [4.56, 0.894, 6.437], [6.863, 2.327, 6.449], [10.46, 0.851, 2.163], [10.721, 3.411, 5.555], [4.374, 5.659, 1.835], [3.983, 3.493, 8.429], [2.262, 1.469, 3.445], [2.282, 5.063, 6.723], [8.225, 5.209, 10.598], [3.788, 2.799, 1.457], [7.901, 7.446, 6.717], [4.82, 3.613, 6.047], [5.13, 2.071, 3.876], [0.379, 10.869, 7.241], [5.611, 5.198, 4.199], [9.736, 10.528, 0.015], [10.496, 3.432, 10.38], [4.415, 10.523, 4.069], [10.546, 5.621, 1.053], [9.292, 1.399, 7.047], [1.783, 10.038, 4.882], [8.407, 3.85, 8.188], [7.38, 2.888, 3.06], [2.21, 1.743, 5.939], [7.11, 10.017, 6.442], [6.426, 1.744, 8.777], [8.62, 1.971, 9.813]], "Ta": [[3.815, 5.128, 5.382], [1.08, 7.547, 9.822], [3.919, 7.966, 7.386], [0.459, 1.808, 6.443], [6.295, 9.729, 4.607], [4.296, 2.861, 10.471], [10.7, 7.705, 4.076], [0.883, 0.045, 3.319], [8.164, 5.601, 7.221]], "Ti": [[2.402, 3.138, 2.528], [6.359, 1.646, 2.272], [1.206, 9.289, 6.811], [3.761, 1.214, 4.769], [2.697, 10.743, 9.505], [0.835, 4.482, 0.416], [2.245, 4.239, 8.565], [2.806, 6.462, 2.241], [5.145, 2.223, 7.434], [5.617, 6.524, 2.814], [6.43, 5.864, 10.221], [7.359, 8.698, 7.869], [5.671, 8.963, 10.228], [0.379, 4.931, 6.316]], "Zr": [[8.732, 10.383, 2.219], [6.578, 3.49, 4.78], [8.914, 6.758, 1.096], [9.235, 10.43, 6.211], [10.609, 1.402, 0.122], [3.249, 8.753, 4.216]]}}, "run_times": ["melt and quench on the learned potential PET-MAD-S 1.6 (with VASP's single points, to correct its pressure), 6 runs (97 to 104 atoms): 7,873 to 8,875 s each on 4 vCPUs (AMD EPYC).", "r²SCAN+rVV10 relaxation in VASP, 6 runs (97 to 104 atoms): 266 to 3,216 s each on 16 vCPUs (AMD EPYC, Intel Xeon).", "r²SCAN response to a field in VASP, 4 runs (97 to 100 atoms): 1,732 to 2,848 s each on 16 vCPUs (AMD EPYC).", "r²SCAN+rVV10 force constants in VASP, 4 runs (97 to 100 atoms): 522 to 1,176 s each on 16 vCPUs (AMD EPYC, Intel Xeon).", "r²SCAN+rVV10 elastic constants in VASP, 6 runs (97 to 104 atoms): 957 to 3,424 s each on 16 vCPUs (AMD EPYC, Intel Xeon).", "HSE06 levels in VASP, 4 runs (97 to 100 atoms): 164 to 488 s each on 16 vCPUs (AMD EPYC, Intel Xeon).", "r²SCAN optical spectrum in VASP, 4 runs (97 to 100 atoms): 752 to 1,062 s each on 16 vCPUs (AMD EPYC).", "r²SCAN response to a field in VASP (again, by damped steps, as the Born charges had missed their sum rule) (100 atoms): 1,764 s on 16 vCPUs (Intel Xeon)."]}